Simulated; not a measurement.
{"what": "The passage of one V atom through monolayer 1T-HfSe₂ with one Se vacancy in the upper face.", "series": ["Metals through monolayer 1T-HfSe₂ with one Se vacancy in the upper face (the metal changes)", "V through openings in monolayer 1T-HfSe₂ (the opening changes)", "V through sheets with one chalcogen vacancy in the upper face (the sheet changes)"], "method": "Plane-wave PAW DFT in our DFT code, with a smooth cutoff about 450 eV, Gaussian smearing of 0.01 eV, a dipole correction and a search for lower electronic states at each minimum and top. Structures, and every value that names no other method, are from r²SCAN+rVV10 on Γ alone, at its own lattice constant. The values of HSE06+rVV10, rev-vdW-DF2, RPBE are single points at those structures, and not their own minima or saddles. HSE06's rVV10 has our DFT code's own fitted damping. RPBE has no dispersion. Each value under energies includes the change that r²SCAN+rVV10 gave on a Γ-centred 3×3 k-mesh. The periodic cell is neutral, with one guest, and the sheet free-standing, with no substrate, metal film or field. Energies are static, with no zero-point or thermal terms, and with collinear spin and no spin–orbit coupling.", "search": "The learned potential PET-MAD-S 1.6 proposed the structures: it dropped the atom on up to ten spots of each face (or of one, where they're alike) and put it at 16 random places in the sheet, all within 2.8 Å of the defect's middle, and relaxed 15 ways through, of which 1 had its minima relaxed in DFT. The minima and tops given here were then relaxed in r²SCAN+rVV10, with every atom free and the cell fixed, the tops by a climbing elastic band. The atom was also dropped into the widest channel in r²SCAN+rVV10 itself. The path is the lowest over all those hops, which may be joined through copies by symmetry. Hops that looked far lower than the highest weren't climbed. No path was tried on which the atom stays behind in place of one of the sheet's, so a lower route may exist. The landings and the path were chosen on the coarser k-mesh. In choosing the deepest minimum, one more within 0.15 eV of the lowest was also compared on the finer one.", "lab_check": "The barriers are unchecked, as we found no measured one for a metal's passage through a known opening. Against related measurements, mostly on supported sheets or bulk crystals, r²SCAN+rVV10 missed two of our marks. Taking a top under the free atom's energy plus 0.3 eV as passable, it gave 4 of 5 reported outcomes (3 of them inferred with DFT's help), but not the only one that was blocked, Au at bilayer silica. For K on graphene it gave a binding 46% (0.46 eV) stronger, and a height just over 7% lower, than those on graphite, against marks of 25% and 7%. It met our marks on 6 bond lengths in graphene's holes (1.2% off on average; 4 are EXAFS fits of N-doped carbon powders) and on adatoms' sites and magnetism (5 of 6 right, but not Co's site).", "known_errors": "The search can miss a lower path or minimum. A second one, with other random starts and twice the effort, moved 5 of 58 random cases' barriers by over 0.1 eV: one down by 0.4 eV (53%), and four up by 8 to 14%. Another learned potential led DFT to a barrier over 0.1 eV lower in 2 of 27 (by 4 to 5%), and to such a deeper minimum in 1 of 28 (by 7% of its binding). Cells about twice as large moved 10 barriers by 0.05 eV on average (1.5% of their mean, but 45% of the smallest), and their binding energies by up to 7%, though the cases that depend most on the k-mesh weren't among them. In 4 cases VASP, on the same structures, differed by up to 0.02 eV in the barrier (at most 8%) and up to 0.13 eV in the binding energy (29% of that one).", "definitions": "A minimum counts if the guest has pulled none of the sheet's atoms from its place and lies within 3.6 Å of the defect's axis, or else only where no other was found. A landing is the lowest such one that an atom dropped from that side relaxed into, which can lie within the sheet, or at which the proposed paths stopped at over 2.1 Å from the middle on that side, if the way from there has the same top. A barrier is the path's top over that landing, so it leaves out the energy to get away again afterwards. The binding energy is the free atom's and the empty sheet's, less that of the deepest minimum that counts, which needn't lie on the path. A height is over the sheet's middle plane, as that lies about the atom. The solid metal is bcc V.", "doubts": ["Some of these results are doubtful; see the notes after them."], "empty_sheet": {"cell": "Hf16Se31", "unstrained_lattice_constant_A": 3.755, "faces_are_alike": false, "widest_straight_channel_radius_to_the_nuclei_A": 2.09, "cell_moment_muB": {"r²SCAN+rVV10": 0.0, "HSE06+rVV10": 0.0, "rev-vdW-DF2": 0.0, "RPBE": 0.0}, "highest_filled_and_lowest_empty_level_from_the_upper_vacuum_eV": {"r²SCAN+rVV10": [-4.99, -4.84], "HSE06+rVV10": [-5.04, -4.71]}, "about": "This is the lowest form that was found from starts near the plain cut. One whose atoms have hopped to other sites could be lower.", "largest_move_as_the_opening_relaxed_A": 0.43}, "free_atom_moment_muB": {"r²SCAN+rVV10": 5.0, "HSE06+rVV10": 5.0, "rev-vdW-DF2": 5.0, "RPBE": 5.0}, "energies": {"barrier_from_above_eV": {"r²SCAN+rVV10": 1.91, "HSE06+rVV10": 2.1, "rev-vdW-DF2": 1.25, "RPBE": 1.48}, "barrier_from_below_eV": {"r²SCAN+rVV10": 1.95, "HSE06+rVV10": 1.87, "rev-vdW-DF2": 1.85, "RPBE": 1.9}, "binding_energy_eV": {"r²SCAN+rVV10": 3.35, "HSE06+rVV10": 2.95, "rev-vdW-DF2": 3.92, "RPBE": 3.27}, "top_over_the_free_atom_eV": {"r²SCAN+rVV10": -1.4, "HSE06+rVV10": -1.09, "rev-vdW-DF2": -2.07, "RPBE": -1.37}, "deepest_minimum_over_the_solid_metal_eV": {"r²SCAN+rVV10": 1.57}, "top_over_the_solid_metal_eV": {"r²SCAN+rVV10": 3.51}, "deepest_minimum_over_an_adatom_on_the_perfect_sheet_eV": {"r²SCAN+rVV10": -0.34, "HSE06+rVV10": -0.25, "rev-vdW-DF2": -0.33, "RPBE": -0.27}, "top_over_an_adatom_on_the_perfect_sheet_eV": {"r²SCAN+rVV10": 1.61, "HSE06+rVV10": 1.62, "rev-vdW-DF2": 1.52, "RPBE": 1.63}}, "agreement": {"barrier_from_above": "The 4 functionals span 0.85 eV (45% of r²SCAN+rVV10's value), and agree on the sign.", "binding_energy": "The 4 functionals span 0.97 eV (29% of r²SCAN+rVV10's value), and agree on the sign.", "top_over_the_free_atom": "The 4 functionals span 0.98 eV (70% of r²SCAN+rVV10's value), and agree on the sign."}, "rates": {"about": "log₁₀ of the passages a second of an atom at the upper landing, by Arrhenius's law with an assumed, and not calculated, attempt frequency of 10¹³ per second. It leaves out getting away on the far side, and the atom's leaving by easier ways.", "at_100_C": {"r²SCAN+rVV10": -12.8, "HSE06+rVV10": -15.4, "rev-vdW-DF2": -3.9, "RPBE": -7.0, "spread_in_decades": 11.5}, "at_400_C": {"r²SCAN+rVV10": -1.3, "HSE06+rVV10": -2.7, "rev-vdW-DF2": 3.6, "RPBE": 1.9, "spread_in_decades": 6.4}}, "landing_from_above": {"height_A": 2.04, "nearest_neighbours_A": {"Se": [2.62, 2.62], "Hf": [2.9, 2.9]}, "guest_hirshfeld_moment_muB": 3.15, "guest_bader_charge_e": 0.44, "largest_move_of_a_sheet_atom_A": 0.39, "cell_moment_muB": {"r²SCAN+rVV10": 3.0, "HSE06+rVV10": 3.0, "rev-vdW-DF2": 3.0, "RPBE": 3.0}, "highest_filled_and_lowest_empty_level_from_the_upper_vacuum_eV": {"r²SCAN+rVV10": [-4.78, -4.67], "HSE06+rVV10": [-4.83, -4.58]}}, "landing_from_below": {"height_A": -1.84, "nearest_neighbours_A": {"Se": [2.37, 2.37, 2.37], "Hf": [2.88, 2.88, 2.88]}, "guest_hirshfeld_moment_muB": 1.11, "guest_bader_charge_e": 0.63, "largest_move_of_a_sheet_atom_A": 0.34, "cell_moment_muB": {"r²SCAN+rVV10": 1.0, "HSE06+rVV10": 1.0, "rev-vdW-DF2": 1.0, "RPBE": 1.0}, "about_the_moments": "On the finer k-mesh r²SCAN+rVV10 gives the cell 3.22 μB, so these moments, and the splitting of any levels, come partly from the coarser one.", "highest_filled_and_lowest_empty_level_from_the_upper_vacuum_eV": {"r²SCAN+rVV10": [-5.09, -4.91], "HSE06+rVV10": [-5.16, -4.79]}}, "top_of_the_path": {"height_A": 0.07, "nearest_neighbours_A": {"Se": [2.48, 2.62, 2.64], "Hf": [2.69, 2.8, 3.42, 3.46]}, "guest_hirshfeld_moment_muB": 2.25, "guest_bader_charge_e": 0.88, "sheet_bonds_opened": ["Hf–Se from 2.64 to 4.07 Å"], "largest_move_of_a_sheet_atom_A": 0.91, "cell_moment_muB": {"r²SCAN+rVV10": 3.0, "HSE06+rVV10": 3.0, "rev-vdW-DF2": 3.0, "RPBE": 3.0}, "about_the_moments": "On the finer k-mesh r²SCAN+rVV10 gives the cell 3.22 μB, so these moments, and the splitting of any levels, come partly from the coarser one.", "highest_filled_and_lowest_empty_level_from_the_upper_vacuum_eV": {"r²SCAN+rVV10": [-5.0, -4.83], "HSE06+rVV10": [-5.04, -4.73]}, "energy_of_bending_the_sheet_alone_eV": 2.4}, "path": {"about": "From above to below, in r²SCAN+rVV10, without the finer mesh. Energies count from the landing from above, and the images' include the smearing's entropy.", "steps": [{"minimum_eV": 0.0, "height_A": 2.04, "nearest_neighbours_A": {"Se": [2.62, 2.62], "Hf": [2.9, 2.9]}}, {"hop": "climbed", "top_eV": 0.29, "images_height_A": [2.04, 1.95, 1.62, 1.33, 1.18], "images_eV": [0.0, 0.09, 0.29, 0.01, -0.05], "images_cell_moment_muB": [3.0, 3.0, 3.0, 3.0, 3.0]}, {"minimum_eV": -0.06, "height_A": 1.18, "nearest_neighbours_A": {"Se": [2.5, 2.5, 2.57], "Hf": [2.81, 2.81, 3.04]}}, {"hop": "climbed", "top_eV": 1.63, "images_height_A": [1.18, 1.09, 0.86, 0.64, 0.07, -0.6, -1.21, -1.69, -1.84], "images_eV": [-0.05, 0.47, 1.03, 1.1, 1.63, 1.33, 1.2, 0.27, -0.15], "images_cell_moment_muB": [3.0, 3.0, 3.0, 3.0, 3.0, 1.0, 3.0, 1.0, 1.0]}, {"minimum_eV": -0.15, "height_A": -1.84, "nearest_neighbours_A": {"Se": [2.37, 2.37, 2.37], "Hf": [2.88, 2.88, 2.88]}}], "crosses_this_far_from_the_axis_A": 0.9}, "structures": {"about": "Cartesian positions in Å, from r²SCAN+rVV10, of the guest and of 24 of the sheet's atoms about its way.", "cell": [[15.019, 0.0, 0.0], [-7.51, 13.007, 0.0], [0.0, 0.0, 17.0]], "empty": ["Hf -2.17 1.26 -0.26", "Se -1.81 -1.05 -1.49", "Se -1.87 3.17 1.50", "Se -3.93 2.27 -1.70", "Hf 1.92 -5.48 0.06", "Hf 0.00 -2.51 -0.26", "Se 1.81 -3.20 1.50", "Se 0.00 -4.53 -1.70", "Hf 2.18 1.26 -0.26", "Se 3.68 0.04 1.50", "Se 1.81 -1.05 -1.49", "Hf 0.00 4.35 0.00", "Se 1.87 3.17 1.50", "Se 0.00 2.10 -1.49", "Hf 3.77 -2.18 0.00", "Se 3.75 -4.35 -1.53", "Se 3.93 2.27 -1.70", "Hf -5.71 1.07 0.06", "Se -3.68 0.04 1.50", "Se -5.64 -1.08 -1.53", "Hf -1.92 -5.48 0.06", "Hf -3.77 -2.18 0.00", "Se -1.81 -3.20 1.50", "Se -3.75 -4.35 -1.53"], "landing_from_above": ["V -1.04 -0.60 1.80", "Hf -1.89 1.11 -0.38", "Se -1.97 -1.14 -1.84", "Se -1.82 3.07 1.45", "Se -3.88 2.21 -1.63", "Hf 1.87 -5.43 0.05", "Hf 0.01 -2.19 -0.38", "Se 1.75 -3.11 1.45", "Se -0.02 -4.47 -1.63", "Hf 1.90 1.10 -0.10", "Se 3.63 -0.02 1.57", "Se 1.94 -1.05 -1.67", "Hf 0.00 4.36 -0.01", "Se 1.80 3.16 1.57", "Se 0.06 2.20 -1.67", "Hf 3.77 -2.18 -0.01", "Se 3.74 -4.35 -1.54", "Se 3.79 2.19 -1.47", "Hf -5.63 1.10 0.05", "Se -3.58 -0.02 1.50", "Se -5.69 -1.04 -1.55", "Hf -1.87 -5.43 0.05", "Hf -3.75 -2.17 -0.14", "Se -1.81 -3.10 1.49", "Se -3.75 -4.40 -1.55"], "landing_from_below": ["V 0.00 0.00 -1.97", "Hf -1.98 1.14 -0.23", "Se -2.04 -1.18 -1.71", "Se -1.85 3.14 1.51", "Se -3.82 2.21 -1.64", "Hf 1.90 -5.43 0.04", "Hf 0.00 -2.29 -0.22", "Se 1.79 -3.18 1.51", "Se 0.00 -4.41 -1.64", "Hf 1.98 1.14 -0.22", "Se 3.65 0.04 1.51", "Se 2.04 -1.18 -1.71", "Hf 0.00 4.38 0.05", "Se 1.85 3.14 1.51", "Se 0.00 2.35 -1.71", "Hf 3.79 -2.19 0.05", "Se 3.78 -4.35 -1.52", "Se 3.82 2.21 -1.64", "Hf -5.66 1.07 0.04", "Se -3.65 0.04 1.51", "Se -5.66 -1.09 -1.52", "Hf -1.90 -5.43 0.04", "Hf -3.79 -2.19 0.05", "Se -1.79 -3.18 1.51", "Se -3.78 -4.35 -1.52"], "top_of_the_path": ["V -0.58 -0.71 -0.15", "Hf -2.35 1.43 -0.48", "Se -2.16 -0.77 -2.06", "Se -1.93 3.13 1.48", "Se -4.18 2.40 -1.84", "Hf 1.98 -5.72 0.18", "Hf 0.71 -3.07 -0.32", "Se 2.03 -3.43 1.82", "Se 0.05 -4.87 -1.94", "Hf 2.18 1.29 0.08", "Se 3.71 0.05 1.78", "Se 1.80 -0.98 -1.25", "Hf -0.06 4.38 0.08", "Se 1.83 3.29 1.66", "Se 0.05 1.95 -1.35", "Hf 3.92 -2.18 0.39", "Se 3.61 -4.24 -1.34", "Se 3.84 2.22 -1.49", "Hf -5.75 1.13 -0.03", "Se -3.65 0.02 1.28", "Se -5.83 -1.01 -1.70", "Hf -1.81 -5.41 -0.19", "Hf -3.77 -2.04 -0.42", "Se -1.54 -2.88 0.96", "Se -3.79 -4.38 -1.72"]}, "notes_on_the_results": {"doubts": ["The finer k-mesh moved r²SCAN+rVV10's barrier from 1.63 to 1.91 eV, so it probably depends on the cell's size too. On that mesh the guest leaves a band partly filled, which at this coverage costs an energy that a lone atom wouldn't pay."]}, "run_times": ["relaxation with r²SCAN+rVV10 in our DFT code (3 atoms): 8 s on 8 vCPUs (AMD EPYC).", "starting structures, relaxed by the learned potential PET-MAD-S 1.6 (47 atoms): 27 s on 4 vCPUs (AMD EPYC).", "r²SCAN+rVV10 relaxations in our DFT code, with searches for lower electronic states, 23 runs (47 to 48 atoms): 92 to 901 s each on 16 vCPUs (AMD EPYC, AMD EPYC 9755, Intel Xeon).", "a search for resting places and paths, by the learned potential PET-MAD-S 1.6 (48 atoms): 298 s on 8 vCPUs (AMD EPYC).", "r²SCAN+rVV10 climbing elastic band in our DFT code, with a search for lower electronic states at its top, 2 runs (48 atoms): 2,060 to 2,558 s each on 16 vCPUs (AMD EPYC).", "single points in our DFT code, with searches for lower electronic states, by r²SCAN+rVV10, rev-vdW-DF2, RPBE, 6 runs (1 to 48 atoms): 73 to 1,910 s each on 16 vCPUs (AMD EPYC, Intel Xeon, Intel Xeon 6975P-C).", "HSE06+rVV10 single point in our DFT code, started from r²SCAN+rVV10's, with searches for lower electronic states, 3 runs (48 atoms): 31 to 76 s each on one H100.", "single points in our DFT code, with searches for lower electronic states, by r²SCAN+rVV10 (47 atoms): 221 s on 16 vCPUs (AMD EPYC).", "HSE06+rVV10 single point in our DFT code, started from r²SCAN+rVV10's, with searches for lower electronic states, 2 runs (1 to 47 atoms): 24 to 49 s each on one H200.", "r²SCAN+rVV10 relaxation of the solid metal in our DFT code (1 atoms): 11 s on 8 vCPUs (AMD EPYC)."]}